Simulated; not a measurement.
{"formula": "Zn2Fe3RhO8", "space_group": "R-3m", "property": "effective masses", "method": {"name": "r²SCAN+U without spin–orbit coupling or phonons, as the bare bands' conductivity masses, averaged over each edge's carriers at 300 K", "program": "The DFT code and BoltzTraP2 26.3.1"}, "notes": ["A carrier's mass is the harmonic mean over directions.", "The distance to the next band is the least at one k-point, among the states within 0.1 eV of the edge.", "The moments are held in their order, which a real crystal may have lost at 300 K. Another order, even of nearly the same energy, can halve or double a heavy mass.", "Values are capped at 50 mₑ. A heavier mass is only rough, and the interpolation's noise can make it far too light.", "These masses can depend strongly on the U, and with the same U two codes differed by a quarter in one of our tests. Real carriers in such a crystal may hop as small polarons, which are left out.", "The remaining notes are on the crystal's structure and ground state.", "In our tests on oxides, the gap in r²SCAN with a U missed measured ones by 0.5 eV on average, and was about as often too wide as too narrow.", "r²SCAN+U can choose the wrong magnetic order, or give one to a crystal that really has none."], "caution": "Some of these results are doubtful; see the notes after them.", "structure": {"cell": {"a": 5.986, "c": 14.63}, "sites": [["Zn", "6c", 0, 0, 0.373], ["Fe", "9d", 0.5, 0, 0.5], ["Rh", "3a", 0, 0, 0], ["O", "6c", 0, 0, 0.2395], ["O", "18h", 0.155, 0.845, 0.0874]], "relaxed_in": "r²SCAN+U (U = 2.5 eV on Fe)", "starting_structure": "a guess, made by putting other elements into another crystal's structure, and relaxing or resizing it with learned potentials"}, "values": {"electron_mass_mₑ": 3.0, "electron_masses_by_direction_mₑ": {"in the ab plane": 2.0, "along c": "over 50"}, "electron_density_of_states_mass_mₑ": 5.4, "effective_density_of_conduction_states_at_300_K_per_cm3": 3.2e+20, "distance_to_the_next_conduction_band_of_its_spin_eV": 0.0, "hole_mass_mₑ": 5.4, "hole_masses_by_direction_mₑ": {"in the ab plane": 8.0, "along c": 3.2}, "hole_density_of_states_mass_mₑ": 14, "effective_density_of_valence_states_at_300_K_per_cm3": 1.4e+21, "distance_to_the_next_valence_band_of_its_spin_eV": 0.0}, "ground_state": {"method": "r²SCAN+U", "program": "dft", "energy_above_hull_meV_per_atom": 0, "magnetic_order": "antiferromagnetic"}, "notes_on_the_results": {"notes": ["Electrons: 2.04 mₑ in the ab plane and 67 along c, with a harmonic mean of 3.02. Their density-of-states mass, with all bands and valleys, is 5.42 mₑ. Two bands of one spin meet at the edge.", "The gap of these bands, 1.40 eV, is well under HSE06's, 2.51, but HSE06 can overstate the gaps of such compounds, so either may be the nearer.", "The magnetic cell is twice as large as the crystal's primitive cell. That folds the bands, so the next band can be the same one, brought from another wavevector."], "on_the_method": {"known_error": "We have no test on magnets or on bands as narrow as its electrons' and holes', whose masses depend strongly on the functional and the U, and whose real carriers often hop as small polarons."}}, "run_times": {"this_property": ["r²SCAN+U single point with band energies, 5 runs (28 atoms, 200 k-points, spin-polarised): from 38 s (bands at 28 k-points) to 95 s (bands at 320 k-points) on 16 vCPUs (AMD EPYC), summing to 5.4 min.", "BoltzTraP2, band interpolation and Boltzmann transport (28 atoms, 22 bands, 302 irreducible k-points): 9 s on 4 vCPUs (Intel Xeon).", "Together these used 87 vCPU-minutes."]}}